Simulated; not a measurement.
{"title": "Rh dissolved in Ni₂Al₃", "series": ["Guests in Ni₂Al₃, on the Al site", "Guests in Ni₂Al₃, on the Ni site", "Rh in intermetallic compounds, on a host atom's site"], "method": "Plane-wave PAW DFT in our DFT code, in a neutral periodic cell of the ideal crystal, of fixed size, at 0 K, with no zero-point energy or spin–orbit coupling. The learned potential PET-MAD-S 1.6 proposed starting structures, and gives none of the values. r²SCAN relaxed them with quicker settings: a 2×2×2 k-mesh, a smearing of 0.2 eV, coarser grids, larger cores for a host's late metals, and plane waves that fade out around 390 eV. r²SCAN's energies are single points at those structures, on a 6×6×6 mesh (interpolated from a coarser one) with that cutoff at 510 eV and a search for lower electronic and magnetic states, and are extrapolated from a smearing of 0.1 eV to none. PBEsol, RPBE and optB86b-vdW gave single points on the coarse mesh, with spin only where r²SCAN has moments and with those structures stretched to each one's own lattice, and take r²SCAN's correction for the mesh.", "definitions": "A solution energy is that of putting one guest atom in the crystal, and is positive where that costs energy. The guest comes from face-centred cubic Rh. A removed host atom goes to a reservoir at either of two limits. Each is where the host meets that pure element (face-centred cubic Ni; face-centred cubic Al) or, if that comes first, where the other element's vacancies cost nothing. Each method has its own limits, which are named as in r²SCAN. These are outer bounds, which ignore antisites, the host's other compounds and any that the guest would form. A relaxation volume is by how much the defect would swell the crystal at a fixed shape (which the bulk modulus also assumes), from the cell's pressure. The strain energy is roughly what that swelling would take off the solution energy, and hasn't been taken off. A route's highest saddle includes the making of any vacancy, and so is its activation energy in equilibrium, along its easiest direction. Routes and sites that aren't listed aren't compared, and may be lower.", "known_errors": "These solution energies haven't been checked against measurements. In compounds, activation energies were on average 51% off the measured ones, and 9 of 10 were too high. That misses our mark for the values. In tests, a final mesh 1.6 times as dense moved 9 solution energies by 0.03 eV on average (0.9% of their size, and 0.06 eV at most). Cells of twice the size moved 15 solution energies by 0.05 eV on average (1.4% of their size, and 0.19 eV at most). VASP in our DFT code's place moved 9 solution energies by 0.01 eV on average (0.3% of their size, and 0.03 eV at most).", "doubts": ["Some of these results are doubtful; see the notes after them."], "host": {"name": "Ni₂Al₃", "structure": "Ni₂Al₃ type", "space_group": "P-3m1 (164)", "r²SCAN lattice constants, Å": [4.005, 4.005, 4.869], "r²SCAN bulk modulus, GPa": 145, "supercell": "90 sites, at least 11.96 Å from their images", "formation energy, eV per atom": {"r²SCAN": -0.64, "PBEsol": -0.62, "RPBE": -0.6, "optB86b-vdW": -0.62}, "r²SCAN mean Bader charges, e": {"Ni": -2.75, "Al": 1.83}, "r²SCAN chemical potentials, in eV from the pure elements'": {"Ni-rich": {"Ni": 0.0, "Al": -1.06}, "Al-rich": {"Ni": -1.6, "Al": 0.0}}}, "sites": {"on the Ni site": {"solution energy, eV": {"against pure Ni": {"r²SCAN": -0.56, "PBEsol": -0.41, "RPBE": -0.51, "optB86b-vdW": -0.43}, "Ni-rich": {"r²SCAN": -0.56, "PBEsol": -0.41, "RPBE": -0.51, "optB86b-vdW": -0.43}, "Al-rich": {"r²SCAN": -2.15, "PBEsol": -1.96, "RPBE": -1.99, "optB86b-vdW": -1.97}}, "agreement": "r²SCAN, PBEsol, RPBE and optB86b-vdW put its value against pure Ni from -0.56 to -0.41 eV, a spread of 27% of r²SCAN's value.", "in r²SCAN": {"guest's nearest atoms' distances, Å": {"Al": [2.46, 2.46, 2.46, 2.46, 2.48, 2.54, 2.54, 2.54], "Ni": [2.76, 2.76, 2.76]}, "guest's Bader charge, e": -3.76, "guest's Bader volume, Å³": 30.1, "guest's moment, μB": 0.0, "relaxation volume, Å³": 5.4, "those distances in the perfect crystal, Å": {"Al": [2.42, 2.42, 2.42, 2.42, 2.44, 2.52, 2.52, 2.52], "Ni": [2.72, 2.72, 2.72]}, "guest's distance from the site, Å": 0.02, "largest move of a host atom, Å": 0.04, "strain energy of the fixed cell, eV": 0.01, "atoms around the guest (x y z from it, Å)": "Al 0.00 0.00 2.46; Al 0.00 -2.34 -0.74; Al 2.03 1.17 -0.74; Al -2.03 1.17 -0.74; Al 0.00 0.00 -2.48; Al -2.02 -1.17 0.99; Al 2.02 -1.17 0.99; Al 0.00 2.34 0.99; Ni 2.03 -1.17 -1.47; Ni -2.03 -1.17 -1.47; Ni 0.00 2.34 -1.47"}}, "on the Al site": {"solution energy, eV": {"against pure Al": {"r²SCAN": 1.27, "PBEsol": 1.19, "RPBE": 1.05, "optB86b-vdW": 1.17}, "Ni-rich": {"r²SCAN": 0.2, "PBEsol": 0.15, "RPBE": 0.06, "optB86b-vdW": 0.14}, "Al-rich": {"r²SCAN": 1.27, "PBEsol": 1.19, "RPBE": 1.05, "optB86b-vdW": 1.17}}, "agreement": "r²SCAN, PBEsol, RPBE and optB86b-vdW put its value against pure Al from 1.05 to 1.27 eV, a spread of 17% of r²SCAN's value.", "in r²SCAN": {"guest's nearest atoms' distances, Å": {"Ni": [2.52, 2.54, 2.57, 2.57, 2.57], "Al": [2.6, 2.6, 2.6, 2.82, 2.82, 2.82]}, "guest's Bader charge, e": -1.22, "guest's Bader volume, Å³": 21.4, "guest's moment, μB": 0.0, "relaxation volume, Å³": 0.1, "those distances in the perfect crystal, Å": {"Ni": [2.42, 2.44, 2.52, 2.52, 2.52], "Al": [2.73, 2.73, 2.73, 2.88, 2.88, 2.88]}, "guest's distance from the site, Å": 0.04, "largest move of a host atom, Å": 0.11, "strain energy of the fixed cell, eV": 0.0, "atoms around the guest (x y z from it, Å)": "Ni 0.00 0.00 2.52; Ni 0.00 0.00 -2.54; Ni 0.00 -2.33 -1.07; Ni 2.02 1.17 -1.07; Ni -2.02 1.17 -1.07; Al 0.00 -2.20 1.38; Al -1.91 1.10 1.38; Al 1.91 1.10 1.38; Al -1.97 -1.14 -1.66; Al 1.97 -1.14 -1.66; Al 0.00 2.28 -1.66", "each Wyckoff site's energy over the lowest, with the quicker settings, eV": [["1a", 0.84], ["2d", 0.0]]}}}, "compared": {"Ni-rich": {"lowest of these sites": {"r²SCAN": "Ni site", "PBEsol": "Ni site", "RPBE": "Ni site", "optB86b-vdW": "Ni site"}, "each route's highest saddle over the guest on its lowest site, eV": {"by Ni vacancies": {"r²SCAN": 4.79, "PBEsol": 4.67, "RPBE": 4.39, "optB86b-vdW": 4.52}, "by Al vacancies": {"r²SCAN": 3.92, "PBEsol": 3.62, "RPBE": 3.28, "optB86b-vdW": 3.44}}, "lowest of these routes": {"r²SCAN": "by Al vacancies", "PBEsol": "by Al vacancies", "RPBE": "by Al vacancies", "optB86b-vdW": "by Al vacancies"}}, "Al-rich": {"lowest of these sites": {"r²SCAN": "Ni site", "PBEsol": "Ni site", "RPBE": "Ni site", "optB86b-vdW": "Ni site"}, "each route's highest saddle over the guest on its lowest site, eV": {"by Ni vacancies": {"r²SCAN": 3.19, "PBEsol": 3.12, "RPBE": 2.9, "optB86b-vdW": 2.98}, "by Al vacancies": {"r²SCAN": 7.65, "PBEsol": 7.24, "RPBE": 6.75, "optB86b-vdW": 7.04}}, "lowest of these routes": {"r²SCAN": "by Ni vacancies", "PBEsol": "by Ni vacancies", "RPBE": "by Ni vacancies", "optB86b-vdW": "by Ni vacancies"}}}, "notes_on_the_results": {"doubts": ["The route by Al vacancies has doubts, which its own record lists."]}, "run_times": ["r²SCAN relaxation of the perfect supercell, in our DFT code (90 atoms): 26 s on 16 vCPUs (AMD EPYC).", "r²SCAN single points at the full cutoff, on the fine mesh with a search for lower electronic states, and on the coarse mesh, in our DFT code, 3 runs (90 atoms): 25 to 38 s each on one H100.", "single points in PBEsol, RPBE, optB86b-vdW, in our DFT code, 3 runs (90 atoms): 9 to 10 s each on one H100.", "relaxations of a reference crystal or molecule in each functional, in our DFT code, 8 runs (1 to 5 atoms): 6 to 34 s each on 8 vCPUs (AMD EPYC, Intel Xeon).", "a search for single sites' forms with the learned potential PET-MAD-S 1.6, which only proposes structures, 2 runs (90 atoms): 56 to 92 s each on 4 vCPUs (AMD EPYC).", "r²SCAN relaxations of one site, in our DFT code, 2 runs (90 atoms): 64 to 186 s each on 8 vCPUs (AMD EPYC 9755)."]}